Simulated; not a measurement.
{"formula": "Mg2Si", "space_group": "Fm-3m", "property": "dielectric response", "method": {"name": "r²SCAN perturbation theory, at 0 K", "program": "dft", "known_error": "In our tests against measurements, in r²SCAN, electronic permittivities of main-group and closed-shell compounds were typically 4% too high (65 crystals), and static ones under 20 were 4% off (85, mostly measured at room temperature)."}, "notes": ["In our tests on crystals that have gaps under 1.5 eV and no Pb or Bi, the electronic permittivity was up to 40% off.", "The indices and the reflectance, at normal incidence, hold well below the gap and above the vibrations, and the polarisability is by Clausius and Mossotti's relation.", "The listed frequencies are harmonic, at Γ and transverse, with each degenerate set given once. Stability away from Γ wasn't calculated."], "caution": "The crystal's structure or ground state is in some doubt; see the notes after the results.", "values": {"static_permittivity": 19.7, "electronic_permittivity": 12.8, "ionic_permittivity": 6.96, "refractive_index": 3.57, "principal_refractive_indices": [3.573, 3.573, 3.573], "birefringence": 0.0, "reflectance_below_the_gap": 0.317, "electronic_polarisability_Å3_per_formula_unit": 12.1, "static_permittivity_tensor": [[19.7, 0, 0], [0, 19.7, 0], [0, 0, 19.7]], "electronic_permittivity_tensor": [[12.8, 0, 0], [0, 12.8, 0], [0, 0, 12.8]], "born_charges_e": [{"site": "Mg", "mean": 1.8}, {"site": "Si", "mean": -3.6}], "infrared_active_frequencies_cm-1": [284], "permittivity_that_each_adds": [6.96], "other_optical_frequencies_cm-1": [265], "highest_polar_longitudinal_frequency_cm-1": 353}, "measured": ["The measured highest zone-centre phonon that isn't an LO mode is 267 cm⁻¹, at 300 K (quoted from Madelung, Semiconductors: Data Handbook, 2004).", "The measured static permittivity is 20, at 300 K (quoted from Madelung, Semiconductors: Data Handbook, 2004).", "The measured electronic permittivity is 13.3, at 300 K (quoted from Madelung, Semiconductors: Data Handbook, 2004).", "A measured frequency includes anharmonicity, which a harmonic one leaves out, and a mode that the measurement doesn't see can lie higher.", "A static permittivity can change greatly with temperature where a phonon is soft.", "Measured: electronic permittivity 13.3.", "Measured: highest zone-centre phonon 266.9 cm⁻¹ (300 K, infrared-active TO mode).", "Measured: refractive index 4 (at 550 nm, approximate value).", "Measured: static permittivity 18.8.", "Measured: static permittivity 20.", "Measured: zone-centre LO phonon 350 cm⁻¹ (300 K, free-carrier Drude term subtracted, dispersive Fourier reflection spectroscopy)."], "structure": {"cell": {"a": 6.338}, "sites": [["Mg", "8c", 0.25, 0.25, 0.25], ["Si", "4a", 0, 0, 0]], "relaxed_in": "r²SCAN", "starting_structure": "a measured one from the Crystallography Open Database"}, "ground_state": {"method": "r²SCAN", "program": "dft", "energy_above_hull_meV_per_atom": 0, "magnetic_order": "none"}, "notes_on_the_results": {"notes": ["The ions' part of the static permittivity comes from the vibration at 284 cm⁻¹, whose kinetic energy is 63% Si and 37% Mg.", "The lowest optical vibration's kinetic energy is 100% Mg, and the highest one's 63% Si and 37% Mg.", "The structure's symmetry forbids piezoelectricity.", "The remaining notes are on the crystal's structure and ground state.", "In r²SCAN, a gap as narrow as this crystal's is often half the real one, or less."]}, "run_times": {"this_property": ["r²SCAN DFPT Γ-point phonons, permittivity and Born charges with their ground state (3 atoms, 6×6×6 k-mesh, 8×8×8 k-mesh for the field's response in a reduced basis): 26 s on 4 vCPUs (Intel Xeon)."]}}